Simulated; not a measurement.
{"formula": "BaSrMgP2", "space_group": "Cmc2_1", "property": "relaxed structure and formation energy", "method": {"name": "r²SCAN+rVV10", "program": "dft"}, "notes": ["A learned potential took the relaxation's first steps, and DFT finished it. No distortion of lower symmetry was looked for, except any that an order of spins or orbitals brings, so the crystal may be unstable against one.", "The hull is built from a list of measured and predicted phases of these elements, in the same method. Most of those were relaxed by a learned potential and then loosely by DFT, which in a few left the potential's cell as it was.", "A label such as P1 counts that element's sites, in the structure's order.", "The gap in r²SCAN+rVV10 is typically 20 to 30% too narrow, by our tests."], "values": {"formation_energy_eV_per_atom": -1.2, "energy_above_hull_meV_per_atom": 49, "cohesive_energy_eV_per_atom": 3.82, "band_gap_eV": 1.43, "gap_is_direct": false, "least_direct_gap_eV": 1.62, "density_g_per_cm3": 3.66, "volume_Å3_per_atom": 28.24, "magnetic_order": "none", "dimensions_of_bonding": 3, "is_polar": true, "nearest_neighbours_Å": {"Mg–P": 2.6, "Sr–P": 2.98, "Ba–P": 3.12}, "neighbours": {"Ba": "5 P (1 at 3.12, 2 at 3.17 and 2 at 3.34 Å) [distorted BaP₅ square pyramid; 1 more P at 4.07 Å]", "Sr": "5 P (1 at 2.98, 2 at 3.11 and 2 at 3.21 Å) [distorted SrP₅ square pyramid]", "Mg": "4 P (2 at 2.60, 1 at 2.73 and 1 at 2.80 Å) [MgP₄ tetrahedron, angles 106 to 114°]", "P1": "2 Mg at 2.60 Å (114° apart), 3 Sr (1 at 2.98 and 2 at 3.11 Å) and 1 Ba at 3.12 Å", "P2": "2 Mg at 2.73 and 2.80 Å (135° apart), 4 Ba (2 at 3.17 and 2 at 3.34 Å) and 2 Sr at 3.21 Å"}, "shortest_distances_of_other_pairs_Å": {"Ba–Mg": 3.43, "Ba–Sr": 3.63, "Sr–Mg": 3.64}, "lowest_mixture_of_other_formulas": [{"formula": "Ba2MgP2", "space_group": "Ibam", "share_of_atoms": 0.5, "formation_energy_eV_per_atom": -1.214, "structure_is_from": "our own calculations"}, {"formula": "Sr2MgP2", "space_group": "Cmc2_1", "share_of_atoms": 0.5, "formation_energy_eV_per_atom": -1.24, "structure_is_from": "OQMD"}], "energy_above_that_mixture_meV_per_atom": 27}, "structure": {"cell": {"a": 4.344, "b": 16.009, "c": 8.121}, "sites": [["Ba", "4a", 0, 0.054, 0], ["Sr", "4a", 0, 0.2009, 0.3403], ["Mg", "4a", 0, 0.4037, 0.1381], ["P", "4a", 0, 0.1785, 0.7039], ["P", "4a", 0, 0.4456, 0.8125]], "relaxed_in": "r²SCAN+rVV10", "before_relaxation": {"source": "a calculated one, made by putting other elements into a structure from the Materials Project or the Crystallography Open Database and relaxing it with the learned potential PET-OMat", "space_group": "Cmc2_1", "cell": {"a": 4.369, "b": 16.159, "c": 8.194}, "sites": [["Ba", "4a", 0, 0.0529, 0], ["Sr", "4a", 0, 0.2018, 0.3463], ["Mg", "4a", 0, 0.4036, 0.1413], ["P", "4a", 0, 0.1788, 0.7079], ["P", "4a", 0, 0.4446, 0.8144]]}}, "notes_on_the_results": {"notes": ["Through its 5 P, Ba shares edges with 4 Ba, 2 Sr and 4 Mg, and corners with 4 Ba (Ba–P–Ba 144°), 7 Sr and 2 Mg. Through its 5 P, Sr shares edges with 2 Ba, 2 Sr and 3 Mg, and corners with 7 Ba, 4 Sr (Sr–P–Sr 106°) and 4 Mg. Through its 4 P, Mg shares edges with 4 Ba and 3 Sr, and corners with 2 Ba, 4 Sr and 4 Mg (Mg–P–Mg 114 to 135°).", "The formation energy is relative to bcc Ba, fcc Sr (ferromagnetic in r²SCAN+rVV10, unlike the real metal; the moments lower that metal by about 8 meV per Sr atom), hcp Mg and black P (measured enthalpies usually start from red P or else from white P, which lies higher).", "The crystal lies 49 meV per atom above another structure of this formula, one from OQMD in space group Cmc2_1 too but with its atoms arranged differently. That structure has a formation energy of −1.249 eV per atom and 28.2 Å³ per atom, and is listed with 10 atoms in its primitive cell. On its own mesh of k-points, that structure's gap is 1.3 eV in r²SCAN+rVV10.", "No moments survive from a start with parallel spins.", "The band gap is indirect, from Γ to the zone-boundary point k = (0, 1, 0). The least direct gap lies at the zone-boundary point k = (0, 1, 0). Here k is in the reciprocal axes of the conventional cell."], "on_the_method": {"known_error": "On compounds with a large volume per atom in our tests, it missed measured formation enthalpies by 0.06 eV per atom and volumes by 1.7% on average. Its competing phases and elements may have used any of our builds. Put on one zero, their energies agreed within 0.13 meV per atom in nine of ten, but about one magnetic run in fifty ended in another state."}}, "run_times": {"relaxation_and_ground_state": ["The learned potential PET-MAD, first guess at the structure, which DFT may not use (10 atoms): 16 s on 4 vCPUs (AMD EPYC).", "r²SCAN+rVV10 single point, 2 runs (10 atoms): 15 s (40 k-points, spin-polarised) and 19 s (160 k-points) on 4 vCPUs (Intel Xeon).", "r²SCAN+rVV10 relaxation (10 atoms, 40 k-points, 6 steps): 27 s on 4 vCPUs (Intel Xeon Platinum 8375C).", "r²SCAN+rVV10 single point with band energies, 2 runs (10 atoms, 40 k-points): 12 s (bands at 45 k-points) and 19 s (bands at 8 k-points) on 4 vCPUs.", "Together these used 7.2 vCPU-minutes."]}}